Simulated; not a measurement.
{"formula": "Na2Bi2PaSe6", "space_group": "C2/m", "property": "relaxed structure and formation energy", "method": {"name": "r²SCAN+rVV10", "program": "dft", "known_error": "On compounds of Pa to Cm in our tests, with or without rVV10, it missed over 50 measured formation enthalpies by 0.07 to 0.08 eV per atom and 147 volumes by 2.2% on average. Its competing phases and elements may have used any of our builds. Put on one zero, their energies agreed within 0.13 meV per atom in nine of ten, but about one magnetic run in fifty ended in another state."}, "notes": ["A learned potential took the relaxation's first steps, and DFT finished it. No distortion of lower symmetry was looked for, except any that an order of spins or orbitals brings, so the crystal may be unstable against one.", "The values with spin–orbit coupling rest on a further run, with no atom moved and the spins started along c. All the others leave it out. With Pa to Cm we haven't tested the coupling's effect on the formation energy against measurement, and it can differ much between functionals and between programs.", "The hull is built from a list of measured and predicted phases of these elements, in the same method. Most of those were relaxed by a learned potential and then loosely by DFT, which in a few left the potential's cell as it was.", "In our tests the cohesive energies of Th to Cm missed by up to 1 eV per atom.", "Without spin–orbit coupling, which lowers free atoms of Tl, Pb, Bi and Po, the cohesive energy is too high.", "A label such as Se1 counts that element's sites, in the structure's order.", "Our list of phases has no other structure of this formula, so none was compared.", "Few compounds of Pa have been made, so a missing competing phase is likelier than usual.", "A partly filled 5f shell has several states in r²SCAN, and a calculation can end in one that is up to 0.1 eV per atom above the lowest, with another gap and another ranking of the magnetic orders.", "The moments on protactinium are the spins alone, without the orbital moment, which opposes the spin and is usually as large or larger. The real moments on protactinium, and their order, may be quite different, or they may vanish.", "Protactinium has no stable isotope, so this crystal is radioactive.", "Its two gaps alone don't show whether spin–orbit coupling has inverted the bands.", "With spin–orbit coupling a gap in r²SCAN+rVV10 is usually too narrow, unless the bands are inverted, so it needn't be nearer the real one than the gap without.", "r²SCAN+rVV10 can choose the wrong magnetic order, or give one to a crystal that really has none."], "caution": "Some of these results are doubtful; see the notes after them.", "values": {"formation_energy_eV_per_atom": -1.055, "energy_above_hull_meV_per_atom": 16, "cohesive_energy_eV_per_atom": 3.82, "band_gap_eV": 0.8, "gap_is_direct": false, "least_direct_gap_eV": 0.81, "density_g_per_cm3": 6.18, "volume_Å3_per_atom": 28.53, "magnetic_order": "ferromagnetic", "kind_of_order_is_decided_in_this_method": false, "net_moment_μB_per_formula_unit": 1.0, "formation_energy_with_spin_orbit_eV_per_atom": -0.998, "band_gap_with_spin_orbit_eV": 0.16, "dimensions_of_bonding": 3, "is_polar": false, "nearest_neighbours_Å": {"Pa–Se": 2.86, "Bi–Se": 2.91, "Na–Se": 2.99}, "neighbours": {"Na": "6 Se (2 at 2.99, 2 at 3.01 and 2 at 3.04 Å) [NaSe₆ octahedron, angles 85 to 93°]", "Bi": "6 Se (2 at 2.91, 2 at 2.95 and 2 at 2.96 Å) [BiSe₆ octahedron, angles 86 to 93°]", "Pa": "6 Se (2 at 2.86 and 4 at 2.89 Å) [PaSe₆ octahedron]", "Se1": "1 Pa at 2.86 Å, 2 Bi at 2.96 Å and 2 Na at 3.01 Å", "Se2": "1 Pa at 2.89 Å, 2 Bi at 2.91 and 2.95 Å and 2 Na at 2.99 and 3.04 Å"}, "lowest_mixture_of_other_formulas": [{"formula": "NaBiSe2", "space_group": "R-3m", "share_of_atoms": 0.727, "formation_energy_eV_per_atom": -0.859, "structure_is_from": "the Materials Project"}, {"formula": "PaSe2", "space_group": "Pnma", "share_of_atoms": 0.273, "formation_energy_eV_per_atom": -1.637, "structure_is_by_analogy": true}], "energy_above_that_mixture_meV_per_atom": 16}, "structure": {"cell": {"a": 7.274, "b": 12.524, "c": 7.332, "beta": 109.99}, "sites": [["Na", "4g", 0, 0.1708, 0], ["Bi", "4h", 0, 0.3319, 0.5], ["Pa", "2c", 0, 0, 0.5], ["Se", "4i", 0.2402, 0, 0.2623], ["Se", "8j", 0.2447, 0.1647, 0.7377]], "relaxed_in": "r²SCAN+rVV10", "before_relaxation": {"source": "a calculated one from the Alexandria database", "space_group": "C2/m", "cell": {"a": 7.371, "b": 12.608, "c": 7.555, "beta": 109.78}, "sites": [["Na", "4g", 0, 0.1714, 0], ["Bi", "4h", 0, 0.3319, 0.5], ["Pa", "2c", 0, 0, 0.5], ["Se", "4i", 0.2374, 0, 0.2694], ["Se", "8j", 0.2412, 0.1641, 0.7304]]}}, "notes_on_the_results": {"notes": ["Through its 6 Se, Na shares edges with 3 Na, 4 Bi and 2 Pa, and corners with 4 Bi and 2 Pa. Through its 6 Se, Bi shares edges with 4 Na, 3 Bi and 3 Pa, and corners with 4 Na. Through its 6 Se, Pa shares edges with 4 Na and 6 Bi, and corners with 4 Na.", "The formation energy is relative to bcc Na, rhombohedral Bi, tetragonal Pa and trigonal Se.", "The magnetic order is undecided, since the lowest states are too close to rank with confidence. The spins lie 7.2 Å or more apart and hardly couple, so they would be paramagnetic at all but the lowest temperatures.", "The band gap is indirect, from the zone-boundary point k = (0, 1, 0) to Γ. Both edges of the gap belong to the majority spin. The least direct gap within one spin lies at the zone-boundary point k = (0.5, 0.5, −0.5). r²SCAN puts the filled 5f levels of protactinium too high and the empty ones too low, so the real gap may be much wider than r²SCAN's. Here k is in the reciprocal axes of the conventional cell."]}, "run_times": {"relaxation_and_ground_state": ["The learned potential PET-MAD, first guess at the structure, which DFT may not use (11 atoms): 13 s on 4 vCPUs (AMD EPYC).", "r²SCAN+rVV10 single point, 5 runs (11 atoms): from 11 s (36 k-points, light settings) to 34 s (48 k-points, spin-polarised, light settings) on 4 vCPUs (Intel Xeon), summing to 2.0 min.", "r²SCAN+rVV10 single point, 9 runs (spin-polarised): from 12 s (22 atoms, 18 k-points, light settings) to 35 s (22 atoms, 60 k-points) on 16 vCPUs (Intel Xeon), summing to 3.1 min.", "r²SCAN+rVV10 relaxation (11 atoms, 63 k-points, spin-polarised, 5 steps): 14 s on 16 vCPUs (AMD EPYC).", "r²SCAN+rVV10 single point with band energies, 3 runs (11 atoms, spin-polarised): from 17 s (36 k-points, bands at 13 k-points) to 50 s (120 k-points, bands at 152 k-points) on 16 vCPUs (Intel Xeon), summing to 1.8 min.", "r²SCAN+rVV10+SOC single point with band energies, 2 runs (11 atoms, 36 k-points): 17 s (with a search for the band edges over many further k-points) and 34 s (bands at 13 k-points) on 16 vCPUs.", "Together these used 1.7 vCPU-hours."]}}